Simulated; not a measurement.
{"formula": "TaSi2", "space_group": "P6_222", "property": "dilute substitutional solute", "of": {"solute": "Te"}, "method": {"name": "r²SCAN supercell, relaxed in a fixed cell and corrected for its strain", "program": "dft", "known_error": "In pure non-magnetic metals, plain r²SCAN missed 22 measured heats of solution by 0.13 eV on average and up to 0.5, 32 changes of volume by 0.6 Å³ and up to 3.8, with transition metals' the worst, and 18 bindings with a vacancy by 0.07 eV and up to 0.2, and all three heats at saturation were 0.3 to 0.7 eV too high; no compound was checked."}, "notes": ["One atom of Te took the place of one of Si or Ta in a supercell of 72 atoms that repeats every 9.6 Å, and the atoms were relaxed in the fixed cell. Each of two unlike sites was calculated.", "No site between the atoms was calculated. Each relaxation kept its starting symmetry, so a lower form with less would have been missed. Zero-point motion and the entropy of vibrations are left out.", "The values leave out spin–orbit coupling."], "caution": "Some of these results are doubtful; see the notes after them.", "structure": {"cell": {"a": 4.78, "c": 6.555}, "sites": [["Ta", "3c", 0.5, 0, 0], ["Si", "6i", 0.1583, 0.3166, 0]], "relaxed_in": "r²SCAN", "starting_structure": "a calculated one from the Materials Project"}, "values": {"replaces": "Si", "heat_of_solution_from_its_element_eV": 2.37, "chemical_potential_of_the_replaced_atom_for_that_heat_from_its_element_eV": -0.22, "heat_of_solution_at_saturation_eV": 2.65, "change_of_volume_Å3_per_solute_atom": 9.5, "strongest_binding_with_a_neighbouring_vacancy_that_is_not_rare_at_that_chemical_potential_eV": 1.12, "that_vacancy_is_of": "Si"}, "ground_state": {"method": "r²SCAN", "program": "dft", "energy_above_hull_meV_per_atom": 0, "magnetic_order": "none"}, "notes_on_the_results": {"notes": ["Its heat of solution on Si is 2.37 eV, counted from trigonal Te (space group P3_121). That is for the growth of the host that favours the solute most, with a chemical potential, counted from the element at 0 K, of −0.22 eV for Si, in equilibrium with solid Ta₅Si₃ from the Materials Project. It would be 5.84 eV on Ta, in the growth that favours each. So those differences aren't site preferences. In a growth in which the host is poorest in Si, the Te prefers the site of Si to that of Ta by 3.92 eV. In a growth in which the host is poorest in Ta, the Te prefers the site of Si to that of Ta by 3.25 eV. At saturation the heat on Si is 2.65 eV, with chemical potentials, counted from the elements at 0 K, of −0.20 eV for Te and −0.14 eV for Si, in equilibrium with solid Ta₄SiTe₄ from the Materials Project and solid Ta₂SiTe₄ (structure by analogy). That heat depends on how stable solid Ta₂SiTe₄ really is, for which only a predicted structure was used. The higher that is, the less dissolves.", "Relaxing moves the nearest atoms: 5 Si by 0.14 Å outwards on average; 5 Ta by 0.05 Å outwards on average. By the cell's stress and the host's bulk modulus, each atom of Te would swell the crystal by 9.5 Å³, or 66% of a mean atom's volume. For the fixed cell's strain, 0.04 eV has been taken off its energy there. For so large a misfit, larger cells changed the heats by up to 0.2 eV in our tests. No moment was put on the solute.", "Its binding energy with a vacancy of Si at 2.55 Å is 1.12 eV, so they attract. There the Te, which is on Si, moves 0.23 Å towards the empty site. With other neighbours it is 1.09 eV for Ta at 2.60 Å, 0.79 eV for Si at 2.62 Å, 0.77 eV for Ta at 2.73 Å and 0.76 eV for Si at 2.83 Å, and no more for the rest. Each is counted from the solute and the vacancy in cells of their own, with every cell corrected for its strain. A lone vacancy takes 1.79 eV on Si and 2.57 eV on Ta, in the growth for which the heat of solution is given. A kind that takes over 0.3 eV more than the cheapest is rare, and its binding doesn't count."]}, "run_times": {"this_property": ["Choice of a supercell: 3 s on 16 vCPUs (AMD EPYC).", "r²SCAN single point, 3 runs (9 atoms, 1,440 k-points): 17 to 19 s each on 4 vCPUs (AMD EPYC), summing to 53 s.", "r²SCAN single point, 20 runs: from 62 s (72 atoms, 18 k-points, spin-polarised) to 5.8 min (71 atoms, 180 k-points) on 16 vCPUs (AMD EPYC), summing to 55 min.", "r²SCAN relaxation in a fixed cell, 20 runs (18 k-points): from 38 s (72 atoms, 4 steps) to 85 s (71 atoms, 6 steps) on 16 vCPUs (AMD EPYC), summing to 19 min.", "Together these used 20 vCPU-hours.", "Its runs, timed or not, include those on the perfect crystal, but not any shared ones behind its elements' energies and its competing phases."]}}